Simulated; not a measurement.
{"formula": "Ag2NiInF7", "space_group": "Imma", "property": "electronic permittivity and Born charges", "method": {"name": "HSE06 perturbation theory, with the ions held, on the structure from r²SCAN+U (U = 2.4 eV on Ni), in its magnetic order", "program": "dft", "known_error": "In our tests of HSE06 on 15 magnetic insulators, beside four in which it gave no value or didn't finish, the electronic permittivity was typically 6% from the measured one, and no crystal's mean error was much over 10%, except in two compounds of Eu, whose values were 20 and 51% too high."}, "notes": ["The indices and the reflectance, at normal incidence, hold well below the gap and above the vibrations, and the polarisability is by Clausius and Mossotti's relation. A single permittivity is a mean over directions, and the single index and the reflectance follow from the mean electronic permittivity. The principal indices are listed lowest first, and the birefringence is their spread.", "Tensors have x along a and y in the plane of a and b, and a Born tensor is that of the atom at its site's listed position, with a row for each direction of the field. An element's sites are numbered in the structure's order.", "The structure's stability wasn't tested in HSE06.", "The remaining notes are on the crystal's structure and ground state.", "In our tests on five chlorides and bromides, the gap in r²SCAN with a U was up to 1.5 eV too narrow. We have tested no fluoride, whose gap may be several eV too narrow.", "r²SCAN+U can choose the wrong magnetic order, or give one to a crystal that really has none."], "structure": {"cell": {"a": 7.505, "b": 10.6, "c": 7.796}, "sites": [["Ag", "4a", 0, 0, 0], ["Ag", "4c", 0.25, 0.25, 0.25], ["Ni", "4d", 0.25, 0.25, 0.75], ["In", "4b", 0, 0, 0.5], ["F", "4e", 0, 0.25, 0.8262], ["F", "8h", 0, 0.1007, 0.2687], ["F", "16j", 0.2072, 0.1189, 0.5683]], "relaxed_in": "r²SCAN+U (U = 2.4 eV on Ni)", "starting_structure": "a calculated one from the Materials Project"}, "values": {"electronic_permittivity": 2.48, "refractive_index": 1.57, "principal_refractive_indices": [1.564, 1.57, 1.587], "birefringence": 0.023, "reflectance_below_the_gap": 0.05, "electronic_polarisability_Å3_per_formula_unit": 12.2, "electronic_permittivity_tensor": [[2.52, 0, 0], [0, 2.47, 0], [0, 0, 2.44]], "born_charges_e": [{"site": "Ag1", "mean": 1.37, "tensor": [[1.43, 0, 0], [0, 1.27, 0.11], [0, 0.13, 1.4]]}, {"site": "Ag2", "mean": 1.35, "tensor": [[1.48, 0, -0.12], [0, 1.4, 0], [-0.13, 0, 1.17]]}, {"site": "Ni", "mean": 2.2, "tensor": [[2.17, 0, 0.03], [0, 2.18, 0], [-0.03, 0, 2.26]]}, {"site": "In", "mean": 3.23, "tensor": [[3.34, 0, 0], [0, 3.24, -0.21], [0, -0.19, 3.12]]}, {"site": "F1", "mean": -1.15, "tensor": [[-1.67, 0, 0], [0, -0.93, 0], [0, 0, -0.85]]}, {"site": "F2", "mean": -1.18, "tensor": [[-1.04, 0, 0], [0, -1.15, 0.13], [0, 0.14, -1.37]]}, {"site": "F3", "mean": -1.16, "tensor": [[-1.17, -0.22, -0.12], [-0.23, -1.22, -0.29], [-0.12, -0.28, -1.09]]}]}, "ground_state": {"method": "r²SCAN+U", "program": "dft", "energy_above_hull_meV_per_atom": 12, "magnetic_order": "antiferromagnetic"}, "run_times": {"this_property": ["HSE06 single point (22 atoms, 16 k-points, spin-polarised): 45 s on 16 vCPUs (AMD EPYC).", "HSE06 DFPT permittivity and Born charges with their ground state (22 atoms, 16 k-points, further k-points of its own for the field's response, spin-polarised): 6.1 min on 32 vCPUs (AMD EPYC).", "Together these used 3.4 vCPU-hours."]}}